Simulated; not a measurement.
{"formula": "CrH", "space_group": "P6_3/mmc", "property": "relaxed structure and ground state", "method": {"name": "PBE", "program": "dft", "in_general": "The crystal is relaxed with density functional theory in a plane-wave PAW code, using PBE, a GGA functional, with spin. DFT starts from a learned potential's guess (PET-MAD or PET-OMat) where that lies near the starting structure, and from the starting structure too where the guess goes far. A few collinear magnetic orders are tried wherever a moment survives, and the relaxation keeps the starting symmetry unless such an order lowers it. All this is at 0 K, for perfectly ordered crystals, without zero-point energy, spin–orbit coupling, a Hubbard U or long-range dispersion forces."}, "values": {"volume_Å3_per_atom": 6.72, "density_g_per_cm3": 6.55, "formation_energy_eV_per_atom": -0.015, "band_gap_eV": 0.0, "magnetic_order": "none"}, "structure": {"cell": {"a": 2.674, "c": 4.344}, "sites": [["Cr", "2c", "1/3", "2/3", 0.25], ["H", "2a", 0, 0, 0]], "relaxed_in": "PBE", "starting_structure": "a calculated one from the Alexandria database", "before_relaxation": {"space_group": "P6_3/mmc", "cell": {"a": 2.67, "c": 4.35}, "sites": [["Cr", "2c", "1/3", "2/3", 0.25], ["H", "2a", 0, 0, 0]]}}, "notes_on_the_results": {"notes": ["Relaxed CrH: space group P6_3/mmc, 4 atoms in the primitive cell, 6.72 Å³ per atom, 6.55 g/cm³", "Neighbours: Cr has 6 H at 1.89 Å and 12 Cr (6 at 2.66 and 6 at 2.67 Å) [distorted CrH₆ trigonal prism]. H has 6 Cr at 1.89 Å.", "Formation energy: −0.015 eV per atom, from antiferromagnetic bcc Cr (space group Im-3m) and H₂ molecules.", "Magnetism: no moments. No lower state came from starting with parallel or opposed spins.", "Band gap (PBE): none, so it is a metal. The density of states at the Fermi level, averaged over about 0.1 eV, is 0.53 per eV per atom."]}, "run_times": {"this_calculation": ["PBE single point, 20 runs: from 2 s (4 atoms, 1,352 k-points, spin-polarised, light settings) to 8 s (16 atoms, 384 k-points, spin-polarised, light settings) on 4 vCPUs (AMD EPYC), summing to 80 s.", "PBE single point (16 atoms, 384 k-points, spin-polarised, light settings): 11 s on 16 vCPUs (AMD EPYC).", "PBE relaxation, 2 runs (4 atoms): 4 s (1,764 k-points, 6 steps) and 9 s (9,375 k-points, 7 steps) on 4 vCPUs (AMD EPYC).", "PBE single point with band energies (4 atoms, 2,025 k-points, bands at 502 k-points): 3 s on 4 vCPUs (AMD EPYC).", "Together these used 9.3 vCPU-minutes."]}}